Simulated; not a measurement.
{"formula": "Pu6VO12", "space_group": "R-3", "property": "band gap", "method": {"name": "HSE06, without phonons or spin–orbit coupling", "program": "dft", "known_error": "We have no test on such magnets, and in our tests on four magnetic dioxides of actinides HSE06 missed the measured gap by 0.3 eV on average."}, "notes": ["HSE06 can hold up moments and open a false gap in a compound that is really a metal, as many with one d electron or a mixed valence are.", "HSE06 with spin–orbit coupling isn't set up here for magnets.", "Spin–orbit coupling, which is left out, splits a partly filled f shell, and may change this gap markedly.", "Coordinates of k are in the reciprocal axes of the conventional cell.", "The remaining notes are on the crystal's structure and ground state.", "A partly filled 5f shell has several states in r²SCAN, and a calculation can end in one that is up to 0.1 eV per atom above the lowest, with another gap and another ranking of the magnetic orders.", "r²SCAN puts the filled 5f levels of plutonium too high and the empty ones too low, which can close a gap, and then makes its magnetic order unreliable.", "Without a U, r²SCAN can turn an insulating oxide or halide with moments into a metal.", "r²SCAN can give a metal moments that are too large, or that the real one lacks, and can choose the wrong order."], "caution": "The crystal's structure or ground state is in some doubt; see the notes after the results.", "structure": {"cell": {"a": 9.935, "c": 9.452}, "sites": [["Pu", "18f", 0.0528, 0.2583, 0.6591], ["V", "3a", 0, 0, 0], ["O", "18f", 0.0388, 0.228, 0.4047], ["O", "18f", 0.0423, 0.2011, 0.8961]], "relaxed_in": "r²SCAN", "starting_structure": "a calculated one from the Alexandria database"}, "values": {"band_gap_eV": 0.36, "gap_type": "direct", "valence_top_at": "zone-boundary point k = (0.5, 0, 0.5)", "conduction_bottom_at": "zone-boundary point k = (0.5, 0, 0.5)", "least_direct_gap_eV": 0.36, "band_gap_with_spin_orbit_eV": null}, "ground_state": {"method": "r²SCAN", "program": "dft", "energy_above_hull_meV_per_atom": 46, "band_gap_eV": 0.0, "band_gap_with_spin_orbit_eV": 0.0, "magnetic_order": "ferromagnetic"}, "notes_on_the_results": {"notes": ["Both edges belong to the majority spin.", "The valence bands are as high at the zone-boundary point k = (0.5, 0.5, 0), to within 0.01 eV.", "The remaining notes are on the crystal's structure and ground state.", "The ground state's moments on plutonium are the spins alone, without the orbital moments that spin–orbit coupling brings. The real moments on plutonium, and their order, may be quite different, or they may vanish.", "A distortion to a lower symmetry strains the crystal by up to 0.6% and shifts atoms by up to 0.06 Å, which is averaged out in the structure that is given."]}, "run_times": {"this_property": ["HSE06 single point with band energies, 3 runs (19 atoms, 60 k-points, spin-polarised): from 22 min to 40 min (both of those: bands at 18 k-points) on 16 vCPUs (AMD EPYC), summing to 99 min.", "PBEsol+U single point, 2 runs (19 atoms, 18 k-points, spin-polarised): 21 s to 3.2 min each on 4 vCPUs (AMD EPYC).", "PBEsol+U search for the lowest filling of the orbitals (19 atoms, 18 k-points, spin-polarised, light settings): 1.8 min on 4 vCPUs (AMD EPYC).", "Together these used 27 vCPU-hours."]}}